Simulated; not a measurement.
{"formula": "Sr2Mn3Sb2O2", "space_group": "I4/mmm", "property": "magnetocrystalline anisotropy and orbital moments", "method": {"name": "r²SCAN with spin–orbit coupling, in the projected form, by second variation, summed by tetrahedra", "program": "dft", "known_error": "On 20 ferromagnetic metals in our tests, given their measured structures and orders, it had the measured easy direction for 16 and the anisotropy constant within a factor of two for 10, but another order can reverse its sign. r²SCAN has no unique form for spins that can tilt. On 60 random magnets with small cells, in the DFT code but with smearing, older PAW data and coarser k-meshes, the spin–orbit part in its multicollinear form, which we trust less, differed from the projected form's by a median of 21%, and had the other sign for 6. In the projected form, second variation came within 10% of self-consistent runs for 56 of the 58 of those that had both."}, "notes": ["These values belong to the calculated collinear order, which may well not be the real one, and another order would have others.", "The anisotropy is for 0 K, and includes the dipolar energy. We haven't tested the orbital moments against measurements.", "The remaining notes are on the crystal's structure and ground state.", "r²SCAN can give a metal moments that are too large, or that the real one lacks, and can choose the wrong order.", "r²SCAN's large moments on Mn made several metals' volumes over 5% too large in our tests."], "caution": "The crystal's structure or ground state is in some doubt; see the notes after the results.", "structure": {"cell": {"a": 4.228, "c": 20.055}, "sites": [["Sr", "4e", 0, 0, 0.4199], ["Mn", "2a", 0, 0, 0], ["Mn", "4d", 0, 0.5, 0.25], ["Sb", "4e", 0, 0, 0.1648], ["O", "4c", 0, 0.5, 0]], "relaxed_in": "r²SCAN", "starting_structure": "a calculated one from the Materials Project"}, "values": {"anisotropy_constant_MJ_per_m3": 0.5, "anisotropy_energy_meV_per_magnetic_atom": 0.19, "easy_axis": "c", "hard_axis": "b", "direction_is_clear_of_the_k_point_error": true, "orbital_moments_μB": {"spins along c": {"Mn1": -0.001, "Mn2": 0.034}, "spins along a": {"Mn1": 0.004, "Mn2": 0.027}}}, "ground_state": {"method": "r²SCAN", "program": "dft", "energy_above_hull_meV_per_atom": 0, "magnetic_order": "antiferromagnetic"}, "notes_on_the_results": {"notes": ["In the calculated order, spins are opposed in all of the Mn2–Mn2 pairs at 2.99 Å and in none of the Mn1–Mn1 pairs at 4.23 Å. An element's sites are numbered as they come in the structure. The real crystal's pattern can be another.", "Spin–orbit coupling is added to the collinear state by second variation. In r²SCAN the spin moments within atomic spheres are Mn1 ±3.97, Mn2 ±4.03, O ±0.07 μB.", "The easiest direction is c. Spins along a cost 0.188 meV per magnetic atom more, and along b, the hardest, 0.202. The barrier between the first two is K = 0.50 MJ/m³, to within about 0.01 from the k-points and how they are summed. The order has less symmetry than the crystal, and these directions are for one of its domains.", "In meV per magnetic atom, the energy along a less that along c is made of +0.178 from spin–orbit coupling in second variation with smearing, +0.006 from removing the smearing and +0.005 from the dipolar fields between the atoms (without a sample's shape). Half the change in each element's spin–orbit energy is Sr +0.003, Mn +0.056, Sb +0.104, O +0.005. That splits what two elements cause together equally between them, and would add up to the first part if second order were exact.", "Orbital moments are means over a site's atoms, projected on orthogonalised (Löwdin) atomic orbitals, in second variation, and positive where parallel to the atom's spin.", "The dipolar part is summed over the spin density of the run without spin–orbit coupling. It leaves out each atom's field on itself, taking an atom to be all the points that lie nearest to it. With touching spheres as the atoms, it would be +0.014 meV per magnetic atom, in place of +0.005.", "In its projected form, r²SCAN sees the spin density only along the direction that is being tested, so a tilt of the spins away from that direction has no exchange field.", "The finest k-mesh has 1,344 points. The directions' energies are summed on it by tetrahedra, which have no smearing but converge more slowly with the k-mesh. The density, the spin and orbital moments and the elements' shares have a Gaussian smearing of 0.1 eV. The PAW data and the cutoff, of 594 eV, are the defaults of the DFT code.", "The remaining notes are on the crystal's structure and ground state.", "In its magnetic order, a distortion strains the crystal by up to 0.3% and shifts atoms by up to 0.01 Å, which is averaged out in the structure that is given."]}, "run_times": {"this_property": ["r²SCAN single point (18 atoms, 168 k-points, spin-polarised): 47 s on 8 vCPUs (Intel Xeon).", "NumPy and SciPy, dipolar sum over the spin density: 9 s on 8 vCPUs (Intel Xeon).", "r²SCAN single point with force-theorem magnetic anisotropy, continued from the converged state (18 atoms, 168 k-points, 1,344-point k-mesh for the non-self-consistent bands, spin-polarised): 10 min on 8 vCPUs (Intel Xeon).", "Together these used 91 vCPU-minutes."]}}